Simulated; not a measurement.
{"formula": "CrTa2O5N", "space_group": "C2/m", "property": "refractive index and optical absorption", "method": {"name": "r²SCAN+U by independent particles, moved to HSE06's gap, without excitons, local fields, phonons or spin–orbit coupling", "program": "dft", "known_error": "We have no test on magnets, and in our tests on 54 other crystals with direct gaps over 1.2 eV, it missed the refractive index measured below the gap by 3% on average."}, "notes": ["In a magnet one shift for all transitions is crude, and those within an ion's own shell, which colour many such crystals, are missing.", "The onsets share the error of HSE06's gap. In our tests on 44 magnetic insulators of 3d metals, HSE06 missed the measured gap, mostly an edge of absorption, by 0.7 eV on average, and was usually too wide.", "The remaining notes are on the crystal's structure and ground state.", "In our tests on oxides, the gap in r²SCAN with a U missed measured ones by 0.5 eV on average, and was about as often too wide as too narrow.", "r²SCAN+U can choose the wrong magnetic order, or give one to a crystal that really has none."], "values": {"refractive_index_at_long_wavelengths": 2.38, "electronic_permittivity": 5.67, "refractive_index_at_589_nm": 2.48, "refractive_index_at_589_nm_by_polarisation": {"along b": 2.26, "at 30° from c": 2.52, "at 30° from a": 2.66}, "birefringence_at_long_wavelengths": 0.326, "birefringence_at_589_nm": 0.396, "abbe_number": 17, "onset_of_direct_absorption_at_1_per_μm_eV": 3.56, "onset_above_band_gap_eV": 0.42, "onset_of_direct_absorption_at_10_per_μm_eV": 3.82, "direct_absorption_at_589_nm_per_μm": 0, "efficiency_of_an_ideal_solar_cell_0.5_μm_thick_by_direct_absorption_percent": 1.1}, "structure": {"cell": {"a": 6.678, "b": 6.645, "c": 9.126, "beta": 90.36}, "sites": [["Cr", "2a", 0, 0, 0], ["Cr", "2d", 0, 0.5, 0.5], ["Ta", "4i", 0.0087, 0, 0.3264], ["Ta", "4i", 0.486, 0, 0.1687], ["O", "4g", 0, 0.3062, 0], ["O", "4i", 0.1965, 0, 0.4982], ["O", "4i", 0.1958, 0, 0.8303], ["O", "8j", 0.0037, 0.3045, 0.3341], ["N", "4i", 0.1985, 0, 0.1682]], "relaxed_in": "r²SCAN+U (U = 1 eV on Cr)", "starting_structure": "a calculated one from the Alexandria database"}, "ground_state": {"method": "r²SCAN+U", "program": "dft", "energy_above_hull_meV_per_atom": 53, "magnetic_order": "antiferromagnetic"}, "notes_on_the_results": {"notes": ["Every transition is moved up by 1.07 eV, which makes the least direct gap 3.21 eV, as in HSE06. The band gap in HSE06 is 3.14 eV, and without phonons nothing is absorbed between the two.", "The transition across r²SCAN+U's least direct gap is forbidden or nearly so: its Kane energy 2|p|²/m is under 0.01 eV. The first transition at that point whose mean Kane energy is 1 eV or more lies 1.20 eV higher.", "Direct absorption that is under 1 per μm, but can still matter in a thick piece, begins at the least direct gap of 3.21 eV.", "Some polarisation reaches 1 per μm at 3.54 eV, and at 3.77 eV all of them do, a spread of 0.22 eV. The first polarisation lies at 44° from c and the last at 19° from b, 87° apart.", "Up to 10 eV, the mean ε₂, smoothed by 0.1 eV, has a peak of 7.2 at 6.6 eV.", "Sunlight (AM1.5G) offers 1.2 mA/cm² above the band gap of 3.14 eV, of which a film 500 nm thick on a mirror, with no reflection at its front, absorbs 0.4 by direct transitions. With only the radiative loss of a perfect absorber with that gap, a film's efficiency would be 1.1%.", "The remaining notes are on the crystal's structure and ground state.", "Another structure of this formula, one from the Materials Project in space group Pmn2_1, lies 11 meV per atom below the crystal."]}, "run_times": {"this_property": ["HSE06 single point with band energies (36 atoms, 20 k-points, bands at 7 k-points, spin-polarised): 3.0 min on 16 vCPUs (Intel Xeon).", "r²SCAN+U single point with independent-particle optics (36 atoms, 120 k-points, 304 bands, k·p interpolation between the k-points, spin-polarised): 6.9 min on 16 vCPUs (Intel Xeon).", "r²SCAN+U single point with independent-particle optics (36 atoms, 120 k-points, 1 k-point for the optics, 109 empty bands, spin-polarised): 2.0 min on 16 vCPUs (Intel Xeon).", "Together these used 3.2 vCPU-hours."]}}